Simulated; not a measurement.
{"formula": "PaGeO4Cl", "space_group": "C2/m", "property": "relaxed structure and formation energy", "method": {"name": "r²SCAN", "program": "dft", "known_error": "On compounds of Pa to Cm in our tests, with or without rVV10, it missed over 50 measured formation enthalpies by 0.07 to 0.08 eV per atom and 147 volumes by 2.2% on average. Its competing phases and elements may have used any of our builds. Put on one zero, their energies agreed within 0.13 meV per atom in nine of ten, but about one magnetic run in fifty ended in another state."}, "notes": ["A learned potential took the relaxation's first steps, and DFT finished it. No distortion of lower symmetry was looked for, except any that an order of spins or orbitals brings, so the crystal may be unstable against one.", "The values with spin–orbit coupling rest on a further run, with no atom moved. All the others leave it out. With Pa to Cm we haven't tested the coupling's effect on the formation energy against measurement, and it can differ much between functionals and between programs.", "The hull is built from a list of measured and predicted phases of these elements, in the same method. Most of those were relaxed by a learned potential and then loosely by DFT, which in a few left the potential's cell as it was.", "In our tests the cohesive energies of Th to Cm missed by up to 1 eV per atom.", "A label such as O1 counts that element's sites, in the structure's order.", "Our list of phases has no other structure of this formula, so none was compared.", "Few compounds of Pa have been made, so a missing competing phase is likelier than usual.", "Protactinium has no stable isotope, so this crystal is radioactive.", "Where empty 5f levels set the gap, that in r²SCAN can be far narrower than a hybrid functional's, and we haven't tested it against measurement.", "With spin–orbit coupling a gap in r²SCAN is usually too narrow, so it needn't be nearer the real one than the gap without."], "structure": {"cell": {"a": 10.09, "b": 6.918, "c": 6.774, "beta": 107.01}, "sites": [["Pa", "4i", 0.2416, 0, 0.142], ["Ge", "4i", 0.3627, 0, 0.7276], ["O", "4i", 0.287, 0, 0.4635], ["O", "4i", 0.4584, 0, 0.2117], ["O", "8j", 0.1993, 0.3098, 0.1485], ["Cl", "4i", 0.0152, 0, 0.7715]], "relaxed_in": "r²SCAN", "before_relaxation": {"source": "a calculated one from the Alexandria database", "space_group": "C2/m", "cell": {"a": 10.161, "b": 6.981, "c": 6.844, "beta": 107.24}, "sites": [["Pa", "4i", 0.2417, 0, 0.1426], ["Ge", "4i", 0.3618, 0, 0.7276], ["O", "4i", 0.2879, 0, 0.4622], ["O", "4i", 0.4581, 0, 0.2097], ["O", "8j", 0.2014, 0.3089, 0.1505], ["Cl", "4i", 0.0137, 0, 0.775]]}}, "values": {"formation_energy_eV_per_atom": -2.676, "energy_above_hull_meV_per_atom": 40, "cohesive_energy_eV_per_atom": 5.95, "band_gap_eV": 2.98, "gap_is_direct": true, "least_direct_gap_eV": 2.98, "density_g_per_cm3": 5.92, "volume_Å3_per_atom": 16.15, "magnetic_order": "none", "formation_energy_with_spin_orbit_eV_per_atom": -2.69, "band_gap_with_spin_orbit_eV": 2.82, "least_direct_gap_with_spin_orbit_eV": 2.84, "dimensions_of_bonding": 3, "is_polar": false, "nearest_neighbours_Å": {"Ge–O": 1.73, "Pa–O": 2.09, "Pa–Cl": 2.82}, "neighbours": {"Pa": "6 O (4 at 2.09 to 2.19 and 2 at 2.58 Å) and 2 Cl at 2.82 and 2.86 Å [distorted PaO₆Cl₂ triangular dodecahedron]", "Ge": "4 O (2 at 1.73 and 2 at 1.77 Å) [GeO₄ tetrahedron, angles 96 to 112°]", "O1": "1 Ge at 1.73 Å and 1 Pa at 2.09 Å", "O2": "1 Ge at 1.73 Å and 1 Pa at 2.10 Å", "O3": "1 Ge at 1.77 Å and 2 Pa at 2.19 and 2.58 Å", "Cl": "2 Pa at 2.82 and 2.86 Å (111° apart)"}, "shortest_distances_of_other_pairs_Å": {"Pa–Ge": 3.37, "Ge–Ge": 3.91, "Pa–Pa": 3.99}, "lowest_mixture_of_other_formulas": [{"formula": "PaO2Cl", "space_group": "Cmcm", "share_of_atoms": 0.571, "formation_energy_eV_per_atom": -3.39, "structure_is_by_analogy": true}, {"formula": "GeO2", "space_group": "P4_2/mnm", "share_of_atoms": 0.429, "formation_energy_eV_per_atom": -1.818, "structure_is_from": "the Materials Project"}], "energy_above_that_mixture_meV_per_atom": 40}, "notes_on_the_results": {"notes": ["Through its 6 O and 2 Cl, Pa shares edges with 3 Pa and 1 Ge, and corners with 4 Ge. Through its 4 O, Ge shares an edge with 1 Pa, and corners with 4 Pa.", "The formation energy is relative to tetragonal Pa, diamond Ge, O₂ molecules and Cl₂ molecules.", "No moments survive from a start with parallel spins.", "The band gap is direct, at the zone-boundary point k = (0.5, 0.5, 0). The conduction bands are as low at a point near k = (0, 0.46, 0), to within 0.01 eV. Here k is in the reciprocal axes of the conventional cell."]}, "run_times": {"relaxation_and_ground_state": ["The learned potential PET-MAD, first guess at the structure, which DFT may not use (14 atoms): 15 s on 4 vCPUs (AMD EPYC).", "r²SCAN single point, 3 runs (14 atoms): from 9 s (24 k-points) to 24 s (180 k-points) on 4 vCPUs, summing to 46 s.", "r²SCAN relaxation (14 atoms, 48 k-points, 7 steps): 8 s on 16 vCPUs (Intel Xeon).", "r²SCAN single point with band energies, 2 runs (14 atoms, 48 k-points): 8 s (bands at 64 k-points) and 21 s (bands at 108 k-points) on 16 vCPUs (Intel Xeon).", "r²SCAN+SOC single point with band energies, 2 runs (14 atoms, 24 k-points): 6 s (bands at 11 k-points) and 13 s (with a search for the band edges over many further k-points) on 16 vCPUs.", "Together these used 19 vCPU-minutes."]}}